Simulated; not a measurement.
{"series": "One layer on H-WSeTe (Se–W–Te from the bottom), antiparallel, on a common lattice", "what_changes": "the upper layer", "about": "These values are gathered from the members' own records, and the series may have further members that aren't given here. A pair of members is compared in the methods that have both. The methods disagree on it if two put it in opposite orders, each by more than any stated margin, and it's otherwise too close to tell if one is within that margin. Signs are counted likewise. A percentage is null where the mean size is within the margin. Agreement between methods doesn't show that they're right.", "quantities": [{"quantity": "the barrier to sliding out of the lower hollow, in meV per cell"}, {"quantity": "the binding energy, in meV/Å²"}, {"quantity": "the spacing in the lower hollow, in Å", "methods_and_checks": ["Plane-wave PAW DFT in VASP, for free-standing layers with static nuclei, each in its method's own structure. Any values in HSE06 or the RPA are instead single points on the r²SCAN+rVV10 structures. Each layer's type of structure is assumed, and it may never have been made in that form. r²SCAN+rVV10's steps are 10% off measured ones in bilayers and 20% in thicker stacks, for BN and dichalcogenides. It puts MoS₂'s above those of WS₂, MoSe₂ and WSe₂, where the one study of all four puts it lowest. Barriers, binding energies and gaps weren't checked against measurements, and the one wall's width that was is 51% too large. "], "members": [{"member": "H-WSeTe (Se–W–Te from the bottom)", "r²SCAN+rVV10": 3.396, "LDA": 3.171}, {"member": "H-WSeTe (Te–W–Se from the bottom)", "r²SCAN+rVV10": 3.588, "LDA": 3.337}], "agreement": {"margin": 0.005, "all methods": {"on_each_member's_sign": {"agree": 2, "disagree": 0}, "on_each_pair's_order": {"agree": 1, "disagree": 0}}, "LDA against r²SCAN+rVV10": {"on_each_member's_sign": {"agree": 2, "disagree": 0}, "on_each_pair's_order": {"agree": 1, "disagree": 0}, "mean_difference": -0.238, "mean_absolute_difference_as_percent_of_the_mean_size": 6.8, "mean_absolute_difference_in_changes_between_members_as_percent_of_their_mean_size": 13.5}}}, {"quantity": "the gap in the hollow that is lower in r²SCAN+rVV10, in eV", "methods_and_checks": ["Plane-wave PAW DFT in VASP, for free-standing layers with static nuclei, each in its method's own structure. Any values in HSE06 or the RPA are instead single points on the r²SCAN+rVV10 structures. Each layer's type of structure is assumed, and it may never have been made in that form. r²SCAN+rVV10's steps are 10% off measured ones in bilayers and 20% in thicker stacks, for BN and dichalcogenides. It puts MoS₂'s above those of WS₂, MoSe₂ and WSe₂, where the one study of all four puts it lowest. Barriers, binding energies and gaps weren't checked against measurements, and the one wall's width that was is 51% too large. "], "members": [{"member": "H-WSeTe (Se–W–Te from the bottom)", "r²SCAN+rVV10": 0.835, "LDA": 0.894, "HSE06": 1.115}, {"member": "H-WSeTe (Te–W–Se from the bottom)", "r²SCAN+rVV10": 1.329, "LDA": 1.137, "HSE06": 1.627}], "agreement": {"margin": 0.02, "all methods": {"on_each_member's_sign": {"agree": 2, "disagree": 0}, "on_each_pair's_order": {"agree": 1, "disagree": 0}}, "LDA against r²SCAN+rVV10": {"on_each_member's_sign": {"agree": 2, "disagree": 0}, "on_each_pair's_order": {"agree": 1, "disagree": 0}, "mean_difference": -0.0665, "mean_absolute_difference_as_percent_of_the_mean_size": 11.6, "mean_absolute_difference_in_changes_between_members_as_percent_of_their_mean_size": 50.8}, "HSE06 against r²SCAN+rVV10": {"on_each_member's_sign": {"agree": 2, "disagree": 0}, "on_each_pair's_order": {"agree": 1, "disagree": 0}, "mean_difference": 0.289, "mean_absolute_difference_as_percent_of_the_mean_size": 26.7, "mean_absolute_difference_in_changes_between_members_as_percent_of_their_mean_size": 3.6}}}]}